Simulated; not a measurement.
{"formula": "FePd3Al4", "space_group": "P4/mmm", "property": "magnetic ground state among collinear orders", "method": {"name": "r²SCAN", "program": "dft", "known_error": "On metals of V to Ni other than oxides and halides in our tests, it told rightly whether a magnet has a net moment or is an antiferromagnet in 82 of 96, made strong magnets' net moments 14% too large on average, and gave moments to 13 of 22 that have no magnetic order. Its competing phases and elements may have used any of our builds. Put on one zero, their energies agreed within 0.13 meV per atom in nine of ten, but about one magnetic run in fifty ended in another state."}, "notes": ["The moments are spins alone, and a site's is that within a sphere whose radius is about 0.4 of its atom's shortest bond.", "r²SCAN puts the magnetic metals Cr, Fe and Co too low in energy beside many of their compounds, so one that has been made can seem unstable, most of all where that element is among its competing phases.", "Plain r²SCAN's moments in the antiferromagnetic metals that we tested were about right where the measured ones are large, but 1 to 2 μB too high where those are about 2 μB or less. Plain r²SCAN also gives moments, small or large, to many metals that have no magnetic order."], "caution": "Some of these results are doubtful; see the notes after them.", "values": {"magnetic_order": "antiferromagnetic", "kind_of_order_is_decided_in_this_method": true, "net_moment_μB_per_formula_unit": 0.0, "site_moments_μB": {"Fe": [1.5, -1.5]}, "list_of_orders": [{"order": "the ground state's order (spins opposed in all of the Fe–Fe pairs at 2.95 Å, none at 4.18 Å and none at 12.36 Å)", "energy_meV_per_magnetic_atom": -87}, {"order": "spins opposed in all of the Fe–Fe pairs at 2.95 Å, none at 4.18 Å and half at 12.36 Å", "energy_meV_per_magnetic_atom": -86}, {"order": "spins opposed in all of the Fe–Fe pairs at 2.95 Å, none at 4.18 Å and all at 12.36 Å", "energy_meV_per_magnetic_atom": -79}, {"order": "spins opposed in half of the Fe–Fe pairs at 2.95 Å, all at 4.18 Å and none at 12.36 Å (1.1 μB on Fe)", "energy_meV_per_magnetic_atom": -14.2}, {"order": "no moments", "energy_meV_per_magnetic_atom": 0}]}, "structure": {"cell": {"a": 2.983, "c": 12.272}, "sites": [["Fe", "1a", 0, 0, 0], ["Pd", "1b", 0, 0, 0.5], ["Pd", "2g", 0, 0, 0.2434], ["Al", "2h", 0.5, 0.5, 0.1102], ["Al", "2h", 0.5, 0.5, 0.3716]], "relaxed_in": "r²SCAN", "starting_structure": "a calculated one from the Alexandria database"}, "ground_state": {"method": "r²SCAN", "program": "dft", "energy_above_hull_meV_per_atom": 36}, "notes_on_the_results": {"notes": ["By their coarse meshes of k-points, the list's energies can be several meV off.", "Spins are opposed in all of the Fe–Fe pairs at 2.98 Å and in none at 4.22 Å. The spins form alternating (110) layers, 2.1 Å apart.", "This is the lowest state found from 15 collinear starts. The list's distances and energies, per Fe, are from rougher runs with fewer k-points, on the structure relaxed from parallel spins. With the two compared states relaxed and with the full k-points, this state lies 100 meV per Fe below the state without moments. The list leaves out further states, from −11.1 up."]}}